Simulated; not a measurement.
{"formula": "Sc3RhIn2Al3", "space_group": "P-62m", "property": "electric field gradients and quadrupole couplings", "method": {"name": "r²SCAN", "program": "dft", "known_error": "In our tests on 74 crystals, 83 quadrupole couplings of various elements lay typically 10% from the measured ones, and within 25% four times in five, though small ones can be far off."}, "notes": ["The gradients are for atoms at rest. Vzz is the tensor's principal value of largest size. A coupling is the size of eQVzz/h, for the isotope's tabulated quadrupole moment Q (Stone, IAEA, INDC(NDS)-0833, 2021).", "Spin–orbit coupling is left out, which can move the gradients at and beside In. In our tests it moved some heavy elements' by next to nothing, and Bi's in Bi₂Se₃ by over half."], "caution": "Some of these results are doubtful; see the notes after them.", "structure": {"cell": {"a": 6.914, "c": 4.22}, "sites": [["Sc", "3f", 0.3992, 0, 0], ["Rh", "1a", 0, 0, 0], ["In", "2d", "1/3", "2/3", 0.5], ["Al", "3g", 0.7738, 0, 0.5]], "relaxed_in": "r²SCAN", "starting_structure": "a calculated one from the Alexandria database"}, "values": {"sites": {"Sc": {"Vzz_1e21_V_per_m2": 1.23, "asymmetry": 0.33, "isotope": "45Sc", "quadrupole_coupling_size_MHz": 6.52, "highest_NQR_line_MHz": 1.38}, "Rh": {"Vzz_1e21_V_per_m2": -3.28, "asymmetry": 0.0}, "In": {"Vzz_1e21_V_per_m2": -8.83, "asymmetry": 0.0, "isotope": "115In", "quadrupole_coupling_size_MHz": 165, "highest_NQR_line_MHz": 27.5}, "Al": {"Vzz_1e21_V_per_m2": -1.99, "asymmetry": 0.13, "Vzz_axis": "along c", "isotope": "27Al", "quadrupole_coupling_size_MHz": 7.07, "highest_NQR_line_MHz": 2.11}}}, "ground_state": {"method": "r²SCAN", "program": "dft", "energy_above_hull_meV_per_atom": 37, "magnetic_order": "none"}, "notes_on_the_results": {"notes": ["By Löwdin's projections, Al's p orbital along the axis of Vzz holds 0.95 electrons, and the two across it 0.73 each on average. These counts move charge from anions to cations, so they compare only between sites with like neighbours, and to about 0.03 electron. In our tests such counts followed large changes of a gradient, but not always those of about 10%.", "At Sc, Rh and In, a coarser mesh of k-points may change the gradient by up to a quarter, or by 0.04 × 10²¹ V/m² where it is small."]}, "run_times": {"this_property": ["r²SCAN single point with electric field gradients (9 atoms, 2,736 k-points): 11 s on 16 vCPUs (AMD EPYC).", "r²SCAN single point with electric field gradients (9 atoms, 1,215 k-points): 30 s on 4 vCPUs (AMD EPYC).", "r²SCAN single point (9 atoms, 588 k-points): 22 s on 4 vCPUs (AMD EPYC).", "Together these used 6.4 vCPU-minutes."]}}